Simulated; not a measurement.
{"formula": "ErPd2Si", "space_group": "Pnma", "property": "relaxed structure and formation energy", "method": {"name": "r²SCAN", "program": "our DFT code", "known_error": "On compounds of trivalent lanthanides with 4f in the core in our tests, it missed measured volumes by 1.5% and five formation enthalpies by 0.1 eV per atom on average. Its competing phases and elements may have used one too. Put on one zero, their energies agreed within 0.13 meV per atom in nine of ten, but about one magnetic run in fifty ended in another state."}, "notes": ["A learned potential took the relaxation's first steps, and DFT finished it. No distortion of lower symmetry was looked for, except any that an order of spins or orbitals brings, so the crystal may be unstable against one.", "The hull is built from a list of measured and predicted phases of these elements, in the same method. Most of those were relaxed by a learned potential and then loosely by DFT, which in a few left the potential's cell as it was.", "The states at the Fermi level are averaged over about 0.1 eV.", "Our list of phases has no other structure of this formula, so none was compared.", "Er is calculated as trivalent, with its 4f electrons held in the core, so their moment and levels are left out. Its PAW file is pslibrary's, regenerated with an added f projector that was set by agreement with VASP.", "Holding 4f in the core leaves false steps in formation energy from one lanthanide to the next. The energy above the hull mostly cancels these steps. A frozen 4f shell overstates the lanthanides' contraction. In our r²SCAN tests against measured cells, insulators' volumes were typically 2% too large with Pr or Nd and 1 to 2% too small with Dy to Tm, against 0.5% too large with Y, La or Lu."], "values": {"formation_energy_eV_per_atom": -1.03, "energy_above_hull_meV_per_atom": 0, "band_gap_eV": 0.0, "states_at_fermi_level_per_eV_per_atom": 0.31, "unenhanced_sommerfeld_coefficient_mJ_per_K2_per_mol_of_atoms": 0.74, "density_g_per_cm3": 9.88, "volume_Å3_per_atom": 17.15, "magnetic_order_without_4f_moments": "none", "dimensions_of_bonding": 3, "is_polar": false, "nearest_neighbours_Å": {"Pd–Si": 2.46, "Er–Si": 2.94}, "neighbours": {"Er": "3 Si (1 at 2.94, 1 at 2.95 and 1 at 2.97 Å) and 8 Pd at 2.95 to 3.15 Å", "Pd": "3 Si (1 at 2.46, 1 at 2.49 and 1 at 2.59 Å), 4 Pd (1 at 2.75, 1 at 2.87 and 2 at 3.01 Å) and 4 Er at 2.95 to 3.15 Å", "Si": "6 Pd (2 at 2.46, 2 at 2.49 and 2 at 2.59 Å) and 3 Er (1 at 2.94, 1 at 2.95 and 1 at 2.97 Å)"}, "shortest_distances_of_other_pairs_Å": {"Er–Er": 3.8, "Si–Si": 3.81}, "lowest_mixture_of_other_formulas": [{"formula": "Er2Pd5Si2", "space_group": "P4/mmm", "share_of_atoms": 0.75, "formation_energy_eV_per_atom": -1.007, "structure_is_from": "Alexandria"}, {"formula": "ErPdSi", "space_group": "Pmmn", "share_of_atoms": 0.25, "formation_energy_eV_per_atom": -1.073, "structure_is_from": "the Materials Project"}], "energy_above_that_mixture_meV_per_atom": -7}, "structure": {"cell": {"a": 7.237, "b": 6.927, "c": 5.474}, "sites": [["Er", "4c", 0.0277, 0.25, 0.1427], ["Pd", "8d", 0.1785, 0.0515, 0.593], ["Si", "4c", 0.3778, 0.25, 0.858]], "relaxed_in": "r²SCAN", "before_relaxation": {"source": "a calculated one from the Materials Project", "space_group": "Pnma", "cell": {"a": 7.243, "b": 6.934, "c": 5.478}, "sites": [["Er", "4c", 0.028, 0.25, 0.1427], ["Pd", "8d", 0.1784, 0.0517, 0.5928], ["Si", "4c", 0.3776, 0.25, 0.858]]}}, "notes_on_the_results": {"notes": ["The formation energy is relative to hcp Er (taken without spin, though weak 5d moments would lower it by about 20 meV per atom), fcc Pd (ferromagnetic in r²SCAN, unlike the real metal; the moments lower it by about 10 meV per atom) and diamond Si.", "The relaxed crystal is itself among the listed phases, one from the Materials Project, and the Materials Project or the COD lists a sample in its space group.", "No lower state came from starting with parallel or opposed spins."]}, "run_times": {"relaxation_and_ground_state": ["Our DFT code, r²SCAN single point, 3 runs (16 atoms): from 20 s (120 k-points, light settings) to 24 s (48 k-points, spin-polarised) on 4 vCPUs (AMD EPYC), summing to 64 s.", "Our DFT code, r²SCAN single point, 9 runs: from 13 s (16 atoms, 120 k-points, spin-polarised, light settings) to 37 s (32 atoms, 64 k-points, spin-polarised, light settings) on 16 vCPUs (AMD EPYC), summing to 3.1 min.", "Our DFT code, r²SCAN relaxation (16 atoms, 160 k-points, 5 steps): 17 s on 16 vCPUs (AMD EPYC).", "Our DFT code, r²SCAN single point with band energies (16 atoms, 160 k-points, bands at 170 k-points): 26 s on 16 vCPUs (AMD EPYC).", "Together these used 65 vCPU-minutes."]}}